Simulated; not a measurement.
{"formula": "Ba2BeNpS5", "space_group": "Cmc2_1", "property": "effective masses", "method": {"name": "r²SCAN+rVV10 without spin–orbit coupling or phonons, as the bare bands' conductivity masses, averaged over each edge's carriers at 300 K", "program": "The DFT code and BoltzTraP2 26.3.1"}, "notes": ["A carrier's mass is the harmonic mean over directions.", "The distance to the next band is the least at one k-point, among the states within 0.1 eV of the edge.", "The masses are averaged over magnetic domains.", "The moments are held in their order, which a real crystal may have lost at 300 K. Another order, even of nearly the same energy, can halve or double a heavy mass.", "Values are capped at 50 mₑ. A heavier mass is only rough, and the interpolation's noise can make it far too light.", "In reality an actinide's 5f bands are much changed by spin–orbit coupling and by correlation, which are left out, so the figures for any edge that is made of them are only a rough guide.", "The remaining notes are on the crystal's structure and ground state.", "A partly filled 5f shell has several states in r²SCAN, and a calculation can end in one that is up to 0.1 eV per atom above the lowest, with another gap and another ranking of the magnetic orders.", "The ground state's moments on neptunium are the spins alone, without the orbital moments that spin–orbit coupling brings. The real moments on neptunium, and their order, may be quite different, or they may vanish.", "r²SCAN puts the filled 5f levels of neptunium too high and the empty ones too low, so the real gap may be much wider than r²SCAN's.", "With spin–orbit coupling a gap in r²SCAN+rVV10 is usually too narrow, so it needn't be nearer the real one than the gap without.", "r²SCAN+rVV10 can choose the wrong magnetic order, or give one to a crystal that really has none."], "caution": "Some of these results are doubtful; see the notes after them.", "structure": {"cell": {"a": 4.067, "b": 17.366, "c": 12.924}, "sites": [["Ba", "4a", 0, 0.1152, 0], ["Ba", "4a", 0, 0.1234, 0.3526], ["Be", "4a", 0, 0.4419, 0.2763], ["Np", "4a", 0, 0.1901, 0.6643], ["S", "4a", 0, 0.0383, 0.6903], ["S", "4a", 0, 0.3028, 0.0247], ["S", "4a", 0, 0.3185, 0.3083], ["S", "4a", 0, 0.34, 0.6748], ["S", "4a", 0, 0.5001, 0.4115]], "relaxed_in": "r²SCAN+rVV10", "starting_structure": "a calculated one from the Alexandria database"}, "values": {"electron_mass_mₑ": 8.8, "electron_masses_by_direction_mₑ": {"along a": 3.5, "along b": 26, "along c": "over 50"}, "electron_density_of_states_mass_mₑ": 11, "effective_density_of_conduction_states_at_300_K_per_cm3": 8.9e+20, "distance_to_the_next_conduction_band_of_its_spin_eV": 0.0, "hole_mass_mₑ": 6.5, "hole_masses_by_direction_mₑ": {"along a": 3.3, "along b": 8.5, "along c": 27}, "hole_density_of_states_mass_mₑ": 6.3, "effective_density_of_valence_states_at_300_K_per_cm3": 4e+20, "distance_to_the_next_valence_band_of_its_spin_eV": 0.0}, "ground_state": {"method": "r²SCAN+rVV10", "program": "dft", "energy_above_hull_meV_per_atom": 43, "magnetic_order": "antiferromagnetic"}, "notes_on_the_results": {"notes": ["Electrons: 3.54 mₑ along a, 25.7 along b and 50 along c, with a harmonic mean of 8.79. Their density-of-states mass, with all bands and valleys, is 10.8 mₑ. At the edge's own wavevector, the next band of its spin lies 0.01 eV higher. Among the states within 0.1 eV of the edge, that vertical distance falls to zero.", "The gap of these bands, 1.42 eV, is well under HSE06's, 2.56, so their edges may be other states than the real ones, or have other shapes.", "The magnetic cell is twice as large as the crystal's primitive cell. That folds the bands, so the next band can be the same one, brought from another wavevector.", "The remaining notes are on the crystal's structure and ground state.", "The ground state's band edges weren't searched for again with spin–orbit coupling, so its gap with that may be too wide."], "on_the_method": {"known_error": "We have no test on magnets or on bands as narrow as its electrons' and holes', whose masses depend strongly on the functional, and whose real carriers often hop as small polarons."}}, "run_times": {"this_property": ["r²SCAN+rVV10 single point with band energies, 8 runs (36 atoms, 48 k-points, spin-polarised): from 8.8 min (bands at 1 k-point) to 30 min (bands at 160 k-points) on 16 vCPUs, summing to 2.6 h.", "BoltzTraP2, band interpolation and Boltzmann transport (36 atoms, 32 bands, 161 irreducible k-points): 8 s on 4 vCPUs (AMD EPYC).", "Together these used 42 vCPU-hours."]}}